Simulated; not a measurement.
{"series": "Planar faults in L1₂ Cu3Pt", "what_changes": "the fault or slip", "about": "These values are gathered from the members' own records, and the series may have further members that aren't given here. A pair of members is compared in the methods that have both. The methods disagree on it if two put it in opposite orders, each by more than any stated margin, and it's otherwise too close to tell if one is within that margin. Signs are counted likewise. A percentage is null where the mean size is within the margin. Agreement between methods doesn't show that they're right.", "quantities": [{"quantity": "the fault's energy, in mJ/m²", "methods_and_checks": [{"for": ["antiphase boundary on (0 0 1), with a shift of 1/2[1 1 0]", "antiphase boundary on (1 1 1), with a shift of 1/2[1 -1 0]", "complex stacking fault on (1 1 1), with a shift of 1/6[1 1 -2]", "superlattice extrinsic stacking fault on (1 1 1), with a shift of 1/3[-1 -1 2] on each of two neighbouring planes", "superlattice intrinsic stacking fault on (1 1 1), with a shift of 1/3[-1 -1 2]"], "about": "r²SCAN relaxed a member in the DFT code, with plane waves and PAW, and any other functional is a single point on that structure, scaled to its own volume but for HSE06 and TASK. This method missed its check against measurements. On 15 faults in eight ordered metals the median error was 41% (57 mJ/m²), 13 were too high, seven of them twofold or more, and only 52 of 75 pairs were in the right order."}, {"for": ["coherent twin boundary on (1 1 1)"], "about": "r²SCAN relaxed a member in the DFT code, with plane waves and PAW, and any other functional is a single point on that structure, scaled to its own volume but for HSE06 and TASK. Boundaries of this sort haven't been checked against measurements."}], "members": [{"member": "antiphase boundary on (0 0 1), with a shift of 1/2[1 1 0]", "r2SCAN": -15.2, "PBEsol": -10.2, "RPBE": -13.8, "LDA": -10.1}, {"member": "antiphase boundary on (1 1 1), with a shift of 1/2[1 -1 0]", "r2SCAN": 65.2, "PBEsol": 54.9, "RPBE": 48.4, "LDA": 59.6}, {"member": "coherent twin boundary on (1 1 1)", "r2SCAN": 19.6, "PBEsol": 21.5, "RPBE": 21.2, "LDA": 19.7}, {"member": "complex stacking fault on (1 1 1), with a shift of 1/6[1 1 -2]", "r2SCAN": 137.0, "PBEsol": 120.0, "RPBE": 104.0, "LDA": 130.0}, {"member": "superlattice extrinsic stacking fault on (1 1 1), with a shift of 1/3[-1 -1 2] on each of two neighbouring planes", "r2SCAN": 90.5, "PBEsol": 90.8, "RPBE": 84.4, "LDA": 91.9}, {"member": "superlattice intrinsic stacking fault on (1 1 1), with a shift of 1/3[-1 -1 2]", "r2SCAN": 33.1, "PBEsol": 37.0, "RPBE": 34.1, "LDA": 34.0}], "agreement": {"margin": 2.0, "all methods": {"on_each_member's_sign": {"agree": 6, "disagree": 0}, "on_each_pair's_order": {"agree": 15, "disagree": 0}}, "PBEsol against r2SCAN": {"on_each_member's_sign": {"agree": 6, "disagree": 0}, "on_each_pair's_order": {"agree": 15, "disagree": 0}, "mean_difference": -2.7, "mean_absolute_difference_as_percent_of_the_mean_size": 10.6, "mean_absolute_difference_in_changes_between_members_as_percent_of_their_mean_size": 15.3}, "RPBE against r2SCAN": {"on_each_member's_sign": {"agree": 6, "disagree": 0}, "on_each_pair's_order": {"agree": 15, "disagree": 0}, "mean_difference": -8.65, "mean_absolute_difference_as_percent_of_the_mean_size": 16.6, "mean_absolute_difference_in_changes_between_members_as_percent_of_their_mean_size": 23.3}, "LDA against r2SCAN": {"on_each_member's_sign": {"agree": 6, "disagree": 0}, "on_each_pair's_order": {"agree": 15, "disagree": 0}, "mean_difference": -0.85, "mean_absolute_difference_as_percent_of_the_mean_size": 5.6, "mean_absolute_difference_in_changes_between_members_as_percent_of_their_mean_size": 8.2}}}]}